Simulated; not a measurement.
{"formula": "Ba2CrSbO6", "space_group": "Fm-3m", "property": "effective masses", "method": {"name": "r²SCAN+U without spin–orbit coupling or phonons, as the bare bands' conductivity masses, averaged over each edge's carriers at 300 K", "program": "The DFT code and BoltzTraP2 26.3.1"}, "notes": ["The distance to the next band is the least at one k-point, among the states within 0.1 eV of the edge.", "The masses are averaged over magnetic domains.", "The moments are held in their order, which a real crystal may have lost at 300 K. Another order, even of nearly the same energy, can halve or double a heavy mass.", "These masses can depend strongly on the U, and with the same U two codes differed by a quarter in one of our tests. Real carriers in such a crystal may hop as small polarons, which are left out.", "The remaining notes are on the crystal's structure and ground state.", "In our tests on oxides, the gap in r²SCAN with a U missed measured ones by 0.5 eV on average, and was about as often too wide as too narrow.", "r²SCAN+U can choose the wrong magnetic order, or give one to a crystal that really has none."], "caution": "Some of these results are doubtful; see the notes after them.", "values": {"electron_mass_mₑ": 0.59, "electron_density_of_states_mass_mₑ": 0.59, "effective_density_of_conduction_states_at_300_K_per_cm3": 1.1e+19, "distance_to_the_next_conduction_band_of_its_spin_eV": 0.45, "hole_mass_mₑ": 3.1, "hole_density_of_states_mass_mₑ": 3.8, "effective_density_of_valence_states_at_300_K_per_cm3": 1.8e+20, "distance_to_the_next_valence_band_of_its_spin_eV": 0.22}, "structure": {"cell": {"a": 8.066}, "sites": [["Ba", "8c", 0.25, 0.25, 0.25], ["Cr", "4a", 0, 0, 0], ["Sb", "4b", 0.5, 0.5, 0.5], ["O", "24e", 0.2523, 0, 0]], "relaxed_in": "r²SCAN+U (U = 1 eV on Cr)", "starting_structure": "a calculated one from the Alexandria database"}, "ground_state": {"method": "r²SCAN+U", "program": "dft", "energy_above_hull_meV_per_atom": 0, "magnetic_order": "antiferromagnetic"}, "notes_on_the_results": {"notes": ["The gap of these bands, 1.60 eV, is well under HSE06's, 2.93, but HSE06 can overstate the gaps of such compounds, so either may be the nearer.", "The magnetic cell is twice as large as the crystal's primitive cell. That folds the bands, so the next band can be the same one, brought from another wavevector."], "on_the_method": {"known_error": "We have no test on magnets or on bands as narrow as its holes', whose masses depend strongly on the functional and the U, and whose real carriers often hop as small polarons."}}, "run_times": {"this_property": ["r²SCAN+U single point with band energies, 5 runs (20 atoms, 216 k-points, spin-polarised): from 18 s (bands at 30 k-points) to 40 s (bands at 320 k-points) on 16 vCPUs (AMD EPYC), summing to 2.6 min.", "BoltzTraP2, band interpolation and Boltzmann transport (20 atoms, 10 bands, 220 irreducible k-points): 4 s on 4 vCPUs (AMD EPYC).", "Together these used 43 vCPU-minutes."]}}